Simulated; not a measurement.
{"reaction": "[Cd(C₂H₈N₂)(H₂O)₄]²⁺ + C₂H₈N₂ ⇌ [Cd(C₂H₈N₂)₂(H₂O)₂]²⁺ + 2 H₂O", "what": "Binding of C₂H₈N₂, to give Cd(II) with 2 × ethylenediamine, at a net charge of +2", "ligand": {"name": "ethylenediamine", "as_a_neutral_molecule": "C₂H₈N₂", "SMILES_without_its_movable_protons,_and_with_its_donors_numbered": "[NH2:1]CC[NH2:2]"}, "about": "An equilibrium in water at 25 °C and infinite dilution, of the sort that decides what wet etches, cleans and polishes dissolve and keep in solution. A complex here has one central atom, and is given in its lowest form found, with whatever number of bound waters that has. Ions and ligands are crossed to fill series, so many of these species would really precipitate, polymerise or react further, or form too slowly to be seen, and none of that is considered.", "series": ["Binding of C₂H₈N₂, to give M(II) with 2 × ethylenediamine, at a net charge of +2", "Binding of L, with a charge of 0, to give Cd(II) with 2 × L, at a net charge of +2", "Binding of C₂H₈N₂, to give Cd(II) with n × ethylenediamine, at a net charge of +2"], "method": {"solvent": "There are two models of the water, both inside a continuum. The fuller one gives each solute 12 explicit outer waters, beyond any that are bound to its centre. The other has no outer waters. The continuum has no hydrogen bonds, and hydrates small or highly charged ions too weakly, so without outer waters a reaction that neutralises charge is often too favourable by many powers of ten.", "structures": "The learned potential OrbMol-v2, with a cheap continuum and corrections from DFT, searched the number of bound waters, the donors, the protons' places, the shape and the conformation. The lowest forms were then relaxed in B3LYP-D4 by PySCF, in C-PCM water with SMD's radii, with def2-SVP on H to F, def2-TZVP on heavier atoms (less the main groups' f functions), and diffuse functions on N, chalcogens and halogens. They were ranked by their free energy in ωB97M-V, the main method, less 8 kJ/mol for each bound water, which is our estimate of its gain from outer waters. The lowest was given outer waters, as were any close second and any likely form with one or two more bound waters, which may last only among outer ones. The lowest of those was then taken, by that method and the potential's vibrations, or by DFT's own where those were in doubt. It's used in every method. The model with no outer waters uses the form from which that cluster was begun, which needn't be its own lowest. Except under its clusters, a species is described below as it is with no outer waters.", "outer_waters": "The learned potential searched about 250 arrangements of the outer waters on that form, and B3LYP-D4 relaxed the whole of the likeliest cluster in which the solute keeps its protons and ligands. Its vibrations are from one-sided differences of DFT's forces, less the potential's estimate of their anharmonic error. A solute X has the chemical potential of X(H₂O)₁₂, less that of (H₂O)₁₂ at a twelfth of the liquid's concentration. One minimum so stands for the liquid's many arrangements. Bound waters may come off as it relaxes, which leaves more than 12 outer ones, and those further ones are subtracted at water's own chemical potential. The solute's conformation isn't searched again among the waters, so it may keep an inner hydrogen bond that they would really open. A free ligand, or an ion with only water's ligands, usually has the mean of two or three independent searches. Any CCSD(T) value with outer waters is ωB97M-V's, plus what CCSD(T) changes in the reaction without them, in which each proton is for this counted as H₃O⁺ less H₂O. There is none if a species has another form among the waters.", "free_energies": "All methods share the terms for nuclear motion: a rigid rotor with B3LYP-D4's unscaled harmonic vibrations, from differences of its forces, with Grimme's free-rotor entropy for modes under about 100 cm⁻¹. Small imaginary wavenumbers, which waters' nearly free turns often give, count as real. The terms include the spin's multiplicity and the symmetry number, which for a complex and its clusters is that of its donors on the nearest ideal polyhedron, halved if it's chiral and its ligand isn't. A linear complex has the whole molecule's, if that is larger. Other forms, conformers and orbital degeneracy aren't counted. Solutes are at 1 mol/L, and water is the pure liquid.", "energies": "Final energies are single points by PySCF, in the def2-TZVPD basis with density fitting, in SMD's continuum of water at 25 °C, with SMD18's radii for Br and I and at least 2 Å for each metal. Elements past Kr have def2's scalar-relativistic core potentials, and there is no other relativity, no spin–orbit coupling and no counterpoise correction. The second continuum is C-PCM, with 1.2 times the van der Waals radii (1.32 Å for H, and at least 2.4 Å for metals) and no surface tensions. The values in a vacuum are on the same structures. There most ions with two or more negative charges don't bind their last electrons, which only the basis holds in. CCSD(T) is a composite estimate of its basis limit in a vacuum, with ωB97M-V's solvation energy added: Hartree–Fock in quadruple zeta, MP2's correlation extrapolated from triple and quadruple zeta (both by PySCF), and Psi4's DLPNO-CCSD(T) less its local MP2 in triple zeta, with its normal cut-offs, but for a tight one on pairs and looser ones on triples. The bases are jun-cc-pV(n+d)Z for H, B to F and Al to Cl, cc-pwCVnZ for the d block, and aug-cc-pwCVnZ less its highest diffuse shell for the heavier p block, with core potentials from Cu on. The d block's outer cores and the heavier p block's d shells are correlated, and other cores are frozen. On 14 small reactions of ours, the local approximation was 0.014 eV (0.6% of their mean size) from canonical CCSD(T) on average, and at most 0.04 eV (3%), and bound every complex a little too weakly.", "water": "With outer waters, a water molecule's chemical potential is the step from (H₂O)₁₂ to (H₂O)₁₃, by the means of about 16 searches of each. Without them, it's that of one molecule in the continuum, at 55.34 mol/L.", "properties": "Charges, spins and Wiberg's bond orders are of ωB97M-V's orbitals in SMD, in intrinsic atomic orbitals that are built on the free atoms' Hartree–Fock orbitals. The frontier levels are that calculation's too, where the lowest empty one is often a diffuse state, and the dipole is about the centre of mass.", "tests": "Of 464 species that were searched again with twice the starts, 13 came out over 14 kJ/mol lower with outer waters, which is 2.5 powers of ten in a constant, and 13 as much higher. The largest fall was 25 kJ/mol. Of 925 searches of outer waters on ions that had several, 1 ended over 25 kJ/mol above their middle one, or the lower of two. Such a stray is left out, but wouldn't be noticed in a complex with a ligand, which nearly always has only one. In 189 reactions with no outer waters, ωB97M-V/def2-QZVPPD was 2.9 kJ/mol from the main method on average (4.2% of their free energies' mean size). In 189 reactions with no outer waters, ωB97M-V by Psi4 was 0.9 kJ/mol from the main method on average (1.3% of their free energies' mean size).", "runs": "The runs below include those on rival forms, whose warnings needn't apply to the forms that are used."}, "doubts": ["Some of these results are doubtful; see the notes after them."], "results": [{"model": "with 12 outer waters", "equation": "[Cd(C₂H₈N₂)(H₂O)₄]²⁺ + C₂H₈N₂ ⇌ [Cd(C₂H₈N₂)₂(H₂O)₂]²⁺ + 2 H₂O", "known_error": "Against 553 binding constants that were measured, or follow from measured constants, ωB97M-V's values with 12 outer waters were 2.5 powers of ten off on average (50% of their mean size), with a mean error of +1.8. The other methods' average misses were: PBE0-D3(BJ) 3.3, r²SCAN-D4 2.9, CCSD(T) 2.5 (on 131). Between like-charged cases that differ only in the ion or the ligand, the 2741 changes were off by 67% of their measured mean size, and 92% of the 1754 of a power of ten or more had the right sign. Within one oxidation state, the 2708 changes were off by 67% of their measured mean size, and 92% of the 1736 of a power of ten or more had the right sign. The check of ωB97M-V, whose marks were 2 powers of ten, 50% and 85%, was missed. For the 172 with a ligand that we class, like this one, as binding by two donors, the mean error was +2.3, with a standard deviation of 1.8. For the 78 with this case's charges, the mean error was +2.4, with a standard deviation of 1.8. For the 25 with this ion, the mean error was +1.1, with a standard deviation of 2.6. For the 21 with this ligand, the mean error was +2.8, with a standard deviation of 1.6.", "scatter": "Independent searches of one solute's outer waters scatter by about 6 kJ/mol, which here is a standard deviation of about 1.5 in the value.", "log₁₀ K of binding": {"ωB97M-V": 7.3, "PBE0-D3(BJ)": 8.4, "r²SCAN-D4": 6.9, "CCSD(T)": 7.9}, "agreement": "The 4 methods agree in sign, and span 1.5, or 21% of ωB97M-V's value. They share the structures and the model of the water, whose errors aren't in that spread."}, {"model": "with no outer waters", "equation": "[Cd(C₂H₈N₂)(H₂O)₄]²⁺ + C₂H₈N₂ ⇌ [Cd(C₂H₈N₂)₂(H₂O)₂]²⁺ + 2 H₂O", "known_error": "Against 553 binding constants that were measured, or follow from measured constants, ωB97M-V's values with no outer waters were 9.3 powers of ten off on average (185% of their mean size), with a mean error of +9.3. The other methods' average misses were: PBE0-D3(BJ) 10.0, r²SCAN-D4 10.1, LC-ωPBE-D3(BJ) 10.4, CCSD(T) 9.1 (on 188). Between like-charged cases that differ only in the ion or the ligand, the 2741 changes were off by 121% of their measured mean size, and 93% of the 1754 of a power of ten or more had the right sign. Within one oxidation state, the 2708 changes were off by 120% of their measured mean size, and 93% of the 1736 of a power of ten or more had the right sign. The check of ωB97M-V, whose marks were 2 powers of ten, 50% and 85%, was missed. For the 172 with a ligand that we class, like this one, as binding by two donors, the mean error was +9.8, with a standard deviation of 4.6. For the 78 with this case's charges, the mean error was +4.3, with a standard deviation of 3.5. For the 25 with this ion, the mean error was +6.9, with a standard deviation of 4.5. For the 21 with this ligand, the mean error was +5.5, with a standard deviation of 1.2.", "log₁₀ K of binding": {"ωB97M-V": 9.7, "PBE0-D3(BJ)": 10.7, "r²SCAN-D4": 9.5, "LC-ωPBE-D3(BJ)": 11.6, "CCSD(T)": 10.3}, "agreement": "The 5 methods agree in sign, and span 2.1, or 22% of ωB97M-V's value. They share the structures and the model of the water, whose errors aren't in that spread.", "in_another_continuum": {"ωB97M-V in C-PCM": 12.1}}], "free_energy's_parts_kJ_per_mol": {"ωB97M-V energy in a vacuum": -96.9, "ωB97M-V SMD solvation": 44.3, "B3LYP-D4 nuclear motion, with spin and symmetry": -2.7, "total with no outer waters": -55.3, "ωB97M-V change to the model with outer waters": 13.6, "total with 12 outer waters": -41.7}, "species": [{"species": "[Cd(C₂H₈N₂)(H₂O)₄]²⁺", "spin": "singlet", "coordination_number": 6, "shape": "octahedral", "opposite_each_other": ["H₂O and H₂O", "H₂O and amine N of C₂H₈N₂", "H₂O and amine N of C₂H₈N₂"], "bonds_to_the_centre": [{"donor": "amine N of C₂H₈N₂", "B3LYP-D4_lengths_Å": [2.328, 2.332], "ωB97M-V_bond_orders": [0.16, 0.16]}, {"donor": "H₂O", "B3LYP-D4_lengths_Å": [2.366, 2.366, 2.402, 2.409], "ωB97M-V_bond_orders": [0.1, 0.1, 0.08, 0.08]}], "ωB97M-V_charges_e": {"Cd": 1.55, "C₂H₈N₂": 0.22, "H₂O, on average": 0.06}, "most_positive_proton": {"on": "O", "ωB97M-V_charge_e": 0.431, "B3LYP-D4_bond_length_Å": 0.971}, "ωB97M-V_levels_eV": {"highest filled": -10.159, "lowest empty": 0.399}, "ωB97M-V_dipole_D": 3.42, "ωB97M-V_SMD_solvation_energy_kJ_per_mol": -828.5, "CCSD_T1_diagnostic": 0.0098, "B3LYP-D4_zero_point_energy_kJ_per_mol": 549.3, "symmetry_number": 2, "searched": {"relaxations by the learned potential": 528, "constitutions ranked by DFT": 41, "forms that DFT began to relax": 12}, "other_forms": [{"form": "[Cd(C₂H₈N₂)(H₂O)₃]²⁺", "spin": "singlet", "shape": "trigonal bipyramidal", "donors": {"amine N of C₂H₈N₂": 2, "H₂O": 3}, "free_energy_above_it_with_no_outer_waters_kJ_per_mol": {"ωB97M-V": 7.1, "PBE0-D3(BJ)": 4.3, "r²SCAN-D4": 9.5, "LC-ωPBE-D3(BJ)": 3.5}}, {"form": "[Cd(C₂H₈N₂)(H₂O)₂]²⁺", "spin": "singlet", "shape": "tetrahedral", "donors": {"amine N of C₂H₈N₂": 2, "H₂O": 2}, "free_energy_above_it_with_no_outer_waters_kJ_per_mol": {"ωB97M-V": 20.1, "PBE0-D3(BJ)": 15.5, "r²SCAN-D4": 26.8, "LC-ωPBE-D3(BJ)": 13.0}}], "forms_compared_with_outer_waters": {"about": "Each is from its own search, and as DFT left it. Their free energies are by ωB97M-V and the learned potential's vibrations, and are unsure by about 10 kJ/mol. ", "forms": [{"form": "[Cd(C₂H₈N₂)(H₂O)₄]²⁺", "spin": "singlet", "shape": "octahedral", "donors": {"amine N of C₂H₈N₂": 2, "H₂O": 4}, "free_energy_kJ_per_mol": 0}, {"form": "[Cd(C₂H₈N₂)(H₂O)₄]²⁺", "spin": "singlet", "shape": "trigonal prismatic", "donors": {"amine N of C₂H₈N₂": 2, "H₂O": 4}, "free_energy_kJ_per_mol": 2}]}, "its_clusters_with_outer_waters": [{"hydrogen_bonds_given_to_the_outer_waters": 10, "hydrogen_bonds_taken_from_them": 4, "ωB97M-V_charge_on_them_e": 0.38, "B3LYP-D4_bonds_to_the_centre_Å": {"amine N of C₂H₈N₂": [2.335, 2.349], "H₂O": [2.361, 2.363, 2.395, 2.435]}, "ωB97M-V_chemical_potential_less_that_with_no_outer_waters_kJ_per_mol": -7.6}]}, {"species": "C₂H₈N₂", "spin": "singlet", "most_positive_proton": {"on": "N", "ωB97M-V_charge_e": 0.289, "B3LYP-D4_bond_length_Å": 1.022}, "ωB97M-V_most_negative_donor's_charge_e": -0.72, "ωB97M-V_levels_eV": {"highest filled": -8.885, "lowest empty": 1.43}, "ωB97M-V_dipole_D": 0.48, "ωB97M-V_SMD_solvation_energy_kJ_per_mol": -39.3, "CCSD_T1_diagnostic": 0.0093, "B3LYP-D4_zero_point_energy_kJ_per_mol": 288.7, "symmetry_number": 2, "searched": {"relaxations by the learned potential": 132, "constitutions ranked by DFT": 1, "forms that DFT began to relax": 5}, "its_clusters_with_outer_waters": [{"hydrogen_bonds_given_to_the_outer_waters": 0, "hydrogen_bonds_taken_from_them": 2, "ωB97M-V_charge_on_them_e": -0.24, "ωB97M-V_chemical_potential_less_that_with_no_outer_waters_kJ_per_mol": 13.5}, {"hydrogen_bonds_given_to_the_outer_waters": 1, "hydrogen_bonds_taken_from_them": 2, "ωB97M-V_charge_on_them_e": -0.2, "ωB97M-V_chemical_potential_less_that_with_no_outer_waters_kJ_per_mol": 15.6}, {"hydrogen_bonds_given_to_the_outer_waters": 1, "hydrogen_bonds_taken_from_them": 2, "ωB97M-V_charge_on_them_e": -0.24, "ωB97M-V_chemical_potential_less_that_with_no_outer_waters_kJ_per_mol": 13.2}]}, {"species": "[Cd(C₂H₈N₂)₂(H₂O)₂]²⁺", "spin": "singlet", "coordination_number": 6, "shape": "distorted octahedral", "opposite_each_other": ["H₂O and amine N of C₂H₈N₂", "H₂O and amine N of C₂H₈N₂", "amine N of C₂H₈N₂ and amine N of C₂H₈N₂"], "bonds_to_the_centre": [{"donor": "amine N of C₂H₈N₂", "B3LYP-D4_lengths_Å": [2.336, 2.339, 2.361, 2.37], "ωB97M-V_bond_orders": [0.16, 0.16, 0.14, 0.14]}, {"donor": "H₂O", "B3LYP-D4_lengths_Å": [2.499, 2.503], "ωB97M-V_bond_orders": [0.06, 0.06]}], "ωB97M-V_charges_e": {"Cd": 1.5, "C₂H₈N₂, on average": 0.21, "H₂O, on average": 0.04}, "most_positive_proton": {"on": "O", "ωB97M-V_charge_e": 0.423, "B3LYP-D4_bond_length_Å": 0.971}, "ωB97M-V_levels_eV": {"highest filled": -9.761, "lowest empty": 0.652}, "ωB97M-V_dipole_D": 2.75, "ωB97M-V_SMD_solvation_energy_kJ_per_mol": -761.8, "CCSD_T1_diagnostic": 0.0097, "B3LYP-D4_zero_point_energy_kJ_per_mol": 721.6, "symmetry_number": 1.0, "searched": {"relaxations by the learned potential": 264, "constitutions ranked by DFT": 24, "forms that DFT began to relax": 9}, "other_forms": [{"form": "[Cd(C₂H₈N₂)₂(H₂O)]²⁺", "spin": "singlet", "shape": "trigonal bipyramidal", "donors": {"amine N of C₂H₈N₂": 4, "H₂O": 1}, "free_energy_above_it_with_no_outer_waters_kJ_per_mol": {"ωB97M-V": 0.7, "PBE0-D3(BJ)": -2.2, "r²SCAN-D4": 2.5, "LC-ωPBE-D3(BJ)": -3.1}}, {"form": "[Cd(C₂H₈N₂)₂]²⁺", "spin": "singlet", "shape": "tetrahedral", "donors": {"amine N of C₂H₈N₂": 4}, "free_energy_above_it_with_no_outer_waters_kJ_per_mol": {"ωB97M-V": 1.6, "PBE0-D3(BJ)": -4.0, "r²SCAN-D4": 5.7, "LC-ωPBE-D3(BJ)": -6.1}}], "B3LYP-D4_harmonic_wavenumbers_cm⁻¹": "17i 36 40 44 56 65 75 85 106 123 129 168 173 198 213 242 262 284 289 325 328 380 400 401 416 451 453 502 508 588 591 867 868 870 871 956 956 982 985 999 1000 1067 1068 1099 1099 1115 1116 1267 1268 1302 1302 1336 1336 1386 1387 1416 1417 1456 1457 1463 1467 1574 1576 1585 1585 1587 1588 3043 3044 3049 3050 3096 3097 3108 3110 3489 3490 3491 3491 3565 3566 3566 3567 3758 3761 3836 3839", "B3LYP-D4_atoms_Å": "Cd 0.000 0.000 0.000; N -1.270 -0.896 1.777; C -1.660 -2.266 1.393; C -2.092 -2.320 -0.070; N -0.996 -1.886 -0.959; H -0.753 -0.898 2.658; H -2.100 -0.317 1.929; H -0.789 -2.922 1.546; H -2.479 -2.649 2.024; H -2.945 -1.642 -0.229; H -2.428 -3.342 -0.309; H -1.346 -1.698 -1.900; H -0.295 -2.625 -1.051; N -1.237 1.863 -0.785; C -0.730 3.057 -0.083; C 0.792 3.021 0.022; N 1.240 1.827 0.763; H -1.102 1.956 -1.795; H -2.241 1.751 -0.635; H -1.035 3.988 -0.587; H -1.168 3.067 0.928; H 1.233 2.978 -0.987; H 1.144 3.951 0.499; H 2.241 1.672 0.635; H 1.091 1.952 1.768; O 1.463 0.077 -2.025; O 1.863 -1.483 0.771; H 1.677 0.999 -2.239; H 1.001 -0.255 -2.812; H 2.201 -1.204 1.637; H 2.620 -1.390 0.172", "forms_compared_with_outer_waters": {"about": "Each is from its own search, and as DFT left it. Their free energies are by ωB97M-V and the learned potential's vibrations, and are unsure by about 10 kJ/mol. ", "forms": [{"form": "[Cd(C₂H₈N₂)₂(H₂O)₂]²⁺", "spin": "singlet", "shape": "octahedral", "donors": {"amine N of C₂H₈N₂": 4, "H₂O": 2}, "free_energy_kJ_per_mol": 0}, {"form": "[Cd(C₂H₈N₂)₂(H₂O)]²⁺", "spin": "singlet", "shape": "square pyramidal", "donors": {"amine N of C₂H₈N₂": 4, "H₂O": 1}, "free_energy_kJ_per_mol": 7}]}, "its_clusters_with_outer_waters": [{"hydrogen_bonds_given_to_the_outer_waters": 6, "hydrogen_bonds_taken_from_them": 2, "ωB97M-V_charge_on_them_e": 0.23, "B3LYP-D4_bonds_to_the_centre_Å": {"amine N of C₂H₈N₂": [2.344, 2.36, 2.383, 2.386], "H₂O": [2.426, 2.439]}, "ωB97M-V_chemical_potential_less_that_with_no_outer_waters_kJ_per_mol": 2.0}], "the_first_cluster's_B3LYP-D4_atoms_Å": "Cd 0.000 0.000 0.000; N -1.431 -1.097 1.562; C -1.721 -2.428 0.999; C -2.056 -2.324 -0.487; N -0.926 -1.757 -1.245; H -0.987 -1.178 2.478; H -2.296 -0.570 1.700; H -0.826 -3.055 1.133; H -2.555 -2.924 1.523; H -2.928 -1.664 -0.621; H -2.336 -3.322 -0.863; H -1.236 -1.421 -2.157; H -0.220 -2.479 -1.427; N -1.234 1.904 -0.728; C -0.942 3.021 0.187; C 0.539 3.049 0.559; N 0.937 1.793 1.215; H -0.908 2.128 -1.673; H -2.239 1.733 -0.785; H -1.218 3.994 -0.253; H -1.546 2.886 1.098; H 1.148 3.166 -0.350; H 0.731 3.926 1.201; H 1.953 1.705 1.268; H 0.595 1.768 2.178; O 1.556 0.444 -1.826; O 1.766 -1.343 0.982; H 1.196 1.178 -2.385; H 1.698 -0.327 -2.427; H 2.498 -0.734 1.271; H 2.220 -2.008 0.408; O 3.242 -3.229 -0.338; H 3.690 -3.550 0.476; H 3.883 -2.680 -0.854; O 5.682 -1.597 2.450; H 5.185 -2.447 2.375; H 6.410 -1.676 1.815; O 4.082 0.945 -0.949; H 4.389 1.816 -1.284; H 3.147 0.853 -1.262; O 4.623 -1.573 -2.040; H 3.847 -1.621 -2.640; H 4.570 -0.666 -1.663; O 4.813 3.474 -1.907; H 5.395 3.453 -2.684; H 5.293 4.009 -1.254; O 1.176 -3.866 -1.938; H 1.202 -4.760 -2.311; H 1.933 -3.810 -1.305; O 1.655 -3.058 3.118; H 1.675 -2.553 3.944; H 1.592 -2.378 2.401; O 4.115 -3.854 2.213; H 3.248 -3.652 2.650; H 4.399 -4.714 2.557; O 2.134 -1.745 -3.368; H 1.930 -1.760 -4.314; H 1.729 -2.562 -2.982; O 3.800 0.293 1.689; H 4.014 0.590 0.771; H 4.517 -0.335 1.941; O 0.553 2.572 -3.180; H 1.188 3.308 -2.986; H 0.518 2.509 -4.146; O 2.323 4.560 -2.580; H 2.029 5.091 -1.824; H 3.200 4.200 -2.314"}], "notes_on_the_results": {"doubts": ["C₂H₈N₂: In a cluster with outer waters: It has an imaginary wavenumber of 102i cm⁻¹, which was counted as real, so it may not be a minimum."]}, "run_times": ["a search by a learned potential (OrbMol-v2, with a cheap continuum), with single points by B3LYP-D4 in C-PCM water in PySCF, 3 runs (3 to 31 atoms): 18 to 471 s each on 8 vCPUs (AMD EPYC).", "relaxation of the likeliest forms by B3LYP-D4 in C-PCM water, in PySCF, 3 runs (28 to 31 atoms): 237 to 1,098 s each on 8 vCPUs (AMD EPYC, Intel Xeon).", "a search by a learned potential (OrbMol-v2, with a cheap continuum), with single points and forces by B3LYP-D4 in C-PCM water in PySCF, 2 runs (31 atoms): 450 to 596 s each on 8 vCPUs (AMD EPYC, Intel Xeon).", "relaxation of the likeliest forms by B3LYP-D4 in C-PCM water, in PySCF, 2 runs (3 to 12 atoms): 17 to 76 s each on 4 vCPUs (AMD EPYC).", "vibrations by B3LYP-D4 in C-PCM water, in PySCF, 2 runs (3 to 12 atoms): 5 to 132 s each on 4 vCPUs (AMD EPYC).", "def2-TZVPD single points in PySCF, in four functionals in SMD water, and in ωB97M-V also in C-PCM and a vacuum, 15 runs (3 to 31 atoms): 11 to 1,488 s each on 4 vCPUs (AMD EPYC, Intel Xeon).", "vibrations by B3LYP-D4 in C-PCM water, in PySCF, 6 runs (19 to 31 atoms): 265 to 837 s each on 16 vCPUs (AMD EPYC, Intel Xeon).", "a search for forms with more bound waters by a learned potential (OrbMol-v2, with a cheap continuum), with single points by B3LYP-D4 in C-PCM water in PySCF, 2 runs (28 to 34 atoms): 77 to 97 s each on 8 vCPUs (AMD EPYC).", "a search of outer waters by a learned potential (OrbMol-v2, with a cheap continuum), 7 runs (48 to 67 atoms): 456 to 1,507 s each on 32 vCPUs (AMD EPYC, Intel Xeon).", "relaxation with outer waters by B3LYP-D4 in C-PCM water, in PySCF, 6 runs (48 to 64 atoms): 734 to 1,523 s each on 16 vCPUs (AMD EPYC, Intel Xeon).", "def2-TZVPD single points in PySCF, in three functionals in SMD water, 4 runs (61 to 67 atoms): 742 to 1,190 s each on 32 vCPUs (AMD EPYC, Intel Xeon).", "vibrations with outer waters by B3LYP-D4 in C-PCM water, in PySCF, 10 runs (48 to 67 atoms): 1,394 to 5,486 s each on 32 vCPUs (AMD EPYC, Intel Xeon).", "def2-TZVPD single points in PySCF, in three functionals in SMD water, 3 runs (48 atoms): 549 to 678 s each on 16 vCPUs (AMD EPYC).", "a search by a learned potential (OrbMol-v2, with a cheap continuum), with single points and forces by B3LYP-D4 in C-PCM water in PySCF (40 atoms): 648 s on 16 vCPUs (Intel Xeon).", "relaxation of the likeliest forms by B3LYP-D4 in C-PCM water, in PySCF (34 atoms): 619 s on 16 vCPUs (AMD EPYC).", "relaxation with outer waters by B3LYP-D4 in C-PCM water, in PySCF (67 atoms): 707 s on 32 vCPUs (AMD EPYC)."]}